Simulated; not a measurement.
{"formula": "Sr2Cu5Si3", "space_group": "Ibam", "property": "relaxed structure and formation energy", "method": {"name": "r²SCAN", "program": "dft", "known_error": "On alloys and other crystals with few anions or none in our tests, it missed measured formation enthalpies by 0.05 eV per atom and volumes by 1.5% on average. Its competing phases and elements may have used any of our builds. Put on one zero, their energies agreed within 0.13 meV per atom in nine of ten, but about one magnetic run in fifty ended in another state."}, "notes": ["A learned potential took the relaxation's first steps, and DFT finished it. No distortion of lower symmetry was looked for, except any that an order of spins or orbitals brings, so the crystal may be unstable against one.", "The hull is built from a list of measured and predicted phases of these elements, in the same method. Most of those were relaxed by a learned potential and then loosely by DFT, which in a few left the potential's cell as it was.", "In our tests the cohesive energies of 22 transition metals missed by 0.4 eV per atom on average, and a compound carries its elements' errors in proportion.", "The states at the Fermi level are averaged over about 0.1 eV.", "A label such as Cu1 counts that element's sites, in the structure's order.", "The formation energy is relative to fcc Sr (ferromagnetic in r²SCAN, unlike the real metal; the moments lower that metal by about 8 meV per Sr atom), fcc Cu and diamond Si.", "Our list of phases has no other structure of this formula, so none was compared."], "structure": {"cell": {"a": 9.895, "b": 11.68, "c": 5.982}, "sites": [["Sr", "8j", 0.2453, 0.1255, 0], ["Cu", "4a", 0, 0, 0.25], ["Cu", "8g", 0, 0.2499, 0.25], ["Cu", "8j", 0.1316, 0.385, 0], ["Si", "4b", 0.5, 0, 0.25], ["Si", "8j", 0.1217, 0.8724, 0]], "relaxed_in": "r²SCAN", "before_relaxation": {"source": "a calculated one from the Alexandria database", "space_group": "Ibam", "cell": {"a": 9.958, "b": 11.764, "c": 6.034}, "sites": [["Sr", "8j", 0.2464, 0.1258, 0], ["Cu", "4a", 0, 0, 0.25], ["Cu", "8g", 0, 0.2484, 0.25], ["Cu", "8j", 0.1317, 0.3852, 0], ["Si", "4b", 0.5, 0, 0.25], ["Si", "8j", 0.1227, 0.8731, 0]]}}, "values": {"formation_energy_eV_per_atom": -0.256, "energy_above_hull_meV_per_atom": 74, "cohesive_energy_eV_per_atom": 3.96, "band_gap_eV": 0.0, "states_at_fermi_level_per_eV_per_atom": 0.36, "unenhanced_sommerfeld_coefficient_mJ_per_K2_per_mol_of_atoms": 0.86, "density_g_per_cm3": 5.55, "volume_Å3_per_atom": 17.28, "magnetic_order": "none", "dimensions_of_bonding": 3, "is_polar": false, "nearest_neighbours_Å": {"Cu–Si": 2.39, "Sr–Cu": 3.06}, "neighbours": {"Sr": "10 Cu at 3.06 to 3.27 Å and 6 Si at 3.17 to 3.28 Å [1 more Si at 3.63 Å]", "Cu1": "4 Si at 2.43 Å, 4 Cu (2 at 2.92 and 2 at 2.99 Å) and 4 Sr at 3.21 Å", "Cu2": "3 Si (2 at 2.39 and 1 at 2.92 Å), 5 Cu (2 at 2.53, 1 at 2.92 and 2 at 2.99 Å) and 4 Sr (2 at 3.20 and 2 at 3.27 Å)", "Cu3": "3 Si (2 at 2.40 and 1 at 2.45 Å), 2 Cu at 2.53 Å and 4 Sr (1 at 3.06 and 3 at 3.23 Å)", "Si1": "6 Cu (4 at 2.40 and 2 at 2.92 Å), 2 Si at 2.99 Å and 4 Sr at 3.28 Å [distorted cuboctahedron]", "Si2": "5 Cu (2 at 2.39, 2 at 2.43 and 1 at 2.45 Å) and 4 Sr (1 at 3.17, 1 at 3.20 and 2 at 3.23 Å) [1 more Sr at 3.63 Å]"}, "lowest_mixture_of_other_formulas": [{"formula": "Sr2CuSi3", "space_group": "Fmmm", "share_of_atoms": 0.6, "formation_energy_eV_per_atom": -0.549, "structure_is_from": "OQMD"}, {"formula": "Cu", "share_of_atoms": 0.4}], "energy_above_that_mixture_meV_per_atom": 74}, "notes_on_the_results": {"notes": ["The relaxed crystal is itself among the listed phases, one from Alexandria.", "No lower state came from starting with parallel spins."]}, "run_times": {"relaxation_and_ground_state": ["The learned potential PET-MAD, first guess at the structure, which DFT may not use (20 atoms): 11 s on 4 vCPUs (Intel Xeon).", "r²SCAN single point, 2 runs (20 atoms): 30 s (96 k-points, light settings) and 43 s (32 k-points, spin-polarised) on 4 vCPUs (Intel Xeon).", "r²SCAN single point, 3 runs (20 atoms): from 15 s (96 k-points, spin-polarised, light settings) to 25 s (288 k-points) on 16 vCPUs (Intel Xeon), summing to 58 s.", "r²SCAN relaxation, 2 runs (20 atoms): 31 s (144 k-points, 5 steps) and 49 s (288 k-points, 4 steps) on 16 vCPUs (Intel Xeon).", "r²SCAN single point with band energies (20 atoms, 144 k-points, bands at 137 k-points): 43 s on 16 vCPUs (Intel Xeon).", "Together these used 54 vCPU-minutes."]}}